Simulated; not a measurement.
{"formula": "CaF2", "space_group": "Fm-3m", "property": "a dopant's or impurity's charge states, levels and formation energy", "of": {"defect": "Hf on Ca's site"}, "series": ["Guests on Ca's site in CaF2 (Fm-3m)", "Hf on Ca's site in different crystals"], "results": {"r²SCAN": {"method": {"name": "r²SCAN supercell at one k-point, searched from several starting structures in PBEsol, corrected for its size, and set against HSE06's band edges, with the energies of the states that are stable or nearly so from a larger supercell of 117 atoms", "program": "VASP 6.6.1 for the supercells and the alignment of the band edges, and our DFT code for the host's permittivities, gap in HSE06 and competing phases, with our own scripts for the search, the relaxations and the size correction", "known_error": "As it's run here, against 33 measured levels of 4d and 5d metals on a site (21 in Si or Ge), this method was 0.18 eV off on average, or 14% of the gap (35% at worst), and mostly too high, where guessing mid-gap is 26% off. Any that it didn't find in the gap (5) count as at its edge. That passed our mark. The tests of the method as it's run here weren't blind: the calculation, and our rules for which values count, were refined after results on those cases had been seen, though nothing was fitted to them. Formation energies were checked only for 8 interstitial 3d metals in Si, and were 0.43 eV (16%) from measured ones on average, and mostly too low.", "formation_energies": "They are VASP's, all raised by 0.18 eV, which is our DFT code's difference from it on single points at a charge of +2, each with its own elements. That is because VASP's PAW files here are lighter. At a charge of −2 the shifted energy still lies about 0.17 eV above our DFT code's."}, "values": {"host_band_gap_in_HSE06_eV": 9.44, "stable_charges": [2, 1, 0, -1, -2], "further_charges_may_be_stable": true, "transition_levels": [{"charges": "+2/+1", "above_valence_band_eV": 6.98, "below_conduction_band_eV": 2.47}, {"charges": "+1/0", "above_valence_band_eV": 8.18, "below_conduction_band_eV": 1.26}, {"charges": "0/-1", "above_valence_band_eV": 8.3, "below_conduction_band_eV": 1.15}, {"charges": "-1/-2", "above_valence_band_eV": 9.06, "below_conduction_band_eV": 0.38}], "formation_energy_with_fermi_level_at_valence_band_top_eV": {"+2": -12.03, "+1": -5.06, "0": 3.12, "-1": 11.42, "-2": 20.49, "-3": 30.11}, "formation_energy_with_fermi_level_in_mid_gap_eV": -2.59, "growth_for_these_energies": {"favours_the_defect": "most", "chemical_potentials_from_elements_at_0_K_eV": {"Hf": 0.0, "Ca": -2.35}, "in_equilibrium_with": ["elemental Hf", "solid Ca₅Hf₃F₂₂ (structure by analogy)"]}, "unpaired_electrons": {"+2": 0, "+1": 1, "0": 2, "-1": 1, "-2": 2}, "capture_of_a_carrier": {"charge_before": 1, "captures": "hole", "zero_phonon_line_eV": 6.98, "relaxation_energy_eV": 1.64, "mean_phonon_energy_meV": 55, "huang_rhys_factor": 29.6, "classical_barrier_to_nonradiative_capture_eV": 4.35, "emission_peak_if_radiative_eV": 5.34, "emission_width_at_300_K_eV": 0.8}}, "bader_charges": {"method": "Bader's partition of r²SCAN's density in our DFT code, on VASP's structures and spins, in units of e. They are usually much smaller than formal charges.", "by_the_cell's_charge": {"+2": {"guest": 2.97, "atom_that_it_replaces": 1.69, "nearest_neighbours": [{"element": "F", "count": 8, "mean_charge": -0.81, "in_the_perfect_crystal": -0.85}]}, "+1": {"guest": 2.37, "atom_that_it_replaces": 1.69, "nearest_neighbours": [{"element": "F", "count": 8, "mean_charge": -0.83, "in_the_perfect_crystal": -0.85}]}, "0": {"guest": 1.78, "atom_that_it_replaces": 1.69, "nearest_neighbours": [{"element": "F", "count": 8, "mean_charge": -0.85, "in_the_perfect_crystal": -0.85}]}, "−1": {"guest": 1.23, "atom_that_it_replaces": 1.69, "nearest_neighbours": [{"element": "F", "count": 7, "mean_charge": -0.84, "in_the_perfect_crystal": -0.85}]}, "−2": {"guest": 0.64, "atom_that_it_replaces": 1.69, "nearest_neighbours": [{"element": "F", "count": 6, "mean_charge": -0.86, "in_the_perfect_crystal": -0.85}]}}}, "second_code": {"method": "Our DFT code repeated the stable states in r²SCAN as single points on VASP's structures and spins, with its own PAW files and its own energies of the elements. It then searched each for a lower electronic state, with the spin free and the atoms held. The structures, the band edges, any change in a larger supercell and any hydrogen-like estimate are taken from the first calculation, so those aren't checked.", "levels_above_valence_band": {"(+2/+1)": {"VASP_eV": 6.98, "dft_eV": 6.95, "difference_as_percent_of_the_gap": -0.3}, "(+1/0)": {"VASP_eV": 8.18, "dft_eV": 8.13, "difference_as_percent_of_the_gap": -0.6}, "(0/−1)": {"VASP_eV": 8.3, "dft_eV": 8.29, "difference_as_percent_of_the_gap": -0.1}, "(−1/−2)": {"VASP_eV": 9.06, "dft_eV": 8.99, "difference_as_percent_of_the_gap": -0.7}}, "formation_energy_from_the_elements_in_mid_gap": {"dft_eV": -0.24, "difference_as_percent": 42.5}, "search_by_charge": {"+2": "It found no state more than 0.05 eV lower.", "+1": "It found no state more than 0.05 eV lower.", "0": "It found no state more than 0.05 eV lower.", "−1": "It found no state more than 0.05 eV lower.", "−2": "It found no state more than 0.05 eV lower."}}, "g0w0": {"method": "Our DFT code ran G₀W₀ from r²SCAN, without spin–orbit coupling, on the host's own cell, with a k-mesh of 4×4×4, and on the defect's closed shells, with the supercell's 60 sites and one k-point. A closed shell's quasiparticle gives the level with the atoms held, and our own code corrects that for the cell's size, taking its charge as a point. VASP's energy of the relaxation that follows is added where an electron leaves, and subtracted where one arrives. A level that takes several electrons at once is the mean of its steps. These levels weren't converged in the cell's size or checked against measurements, and a d or f level can depend strongly on the functional from which G₀W₀ starts.", "host's_gap_eV": 11.57, "levels": {"(+2/+1)": {"r²SCAN's_level_as_percent_of_HSE06's_gap": 74, "G₀W₀'s_level_above_its_valence_band_eV": 8.32, "as_percent_of_its_gap": 72, "steps": [{"from_charge": 2, "to_charge": 1, "G₀W₀'s_level_with_the_atoms_held_eV": 9.95, "r²SCAN's_relaxation_energy_eV": 1.52, "change_in_a_larger_supercell_eV": -0.11}]}}}}, "HSE06": {"method": {"name": "HSE06 supercell at one k-point, with the atoms relaxed from where r²SCAN left them after a search in PBEsol, and corrected for its size, with r²SCAN's changes of energy in a larger supercell of 117 atoms", "program": "Our DFT code, after the semilocal runs in VASP 6.6.1, with our own scripts for the search, the relaxations and the size correction", "known_error": "As it's run here, against 33 measured levels of 4d and 5d metals on a site (21 in Si or Ge), this method was 0.12 eV off on average, or 10% of the gap (32% at worst), and mostly too high, where guessing mid-gap is 26% off. Any that it didn't find in the gap (6) count as at its edge. That passed our mark. The tests of the method as it's run here weren't blind: the calculation, and our rules for which values count, were refined after results on those cases had been seen, though nothing was fitted to them."}, "values": {"host_band_gap_eV": 9.44, "stable_charges": [2, 1, 0, -1, -2], "further_charges_may_be_stable": true, "transition_levels": [{"charges": "+2/+1", "above_valence_band_eV": 6.99, "below_conduction_band_eV": 2.46}, {"charges": "+1/0", "above_valence_band_eV": 8.35, "below_conduction_band_eV": 1.09}, {"charges": "0/-1", "above_valence_band_eV": 8.36, "below_conduction_band_eV": 1.08}, {"charges": "-1/-2", "above_valence_band_eV": 9.14, "below_conduction_band_eV": 0.31}], "capture_of_a_carrier": {"charge_before": 1, "captures": "hole", "zero_phonon_line_eV": 6.99, "relaxation_energy_eV": 1.65, "mean_phonon_energy_meV": 56, "huang_rhys_factor": 29.7, "classical_barrier_to_nonradiative_capture_eV": 4.32, "emission_peak_if_radiative_eV": 5.34, "emission_width_at_300_K_eV": 0.8}}}, "DD-RSH-CAM": {"method": {"name": "DD-RSH-CAM supercell at one k-point, with the atoms relaxed from where r²SCAN left them after a search in PBEsol, and corrected for its size, with r²SCAN's changes of energy in a larger supercell of 117 atoms", "program": "Our DFT code, after the semilocal runs in VASP 6.6.1, with our own scripts for the search, the relaxations and the size correction", "known_error": "As it's run here, against 31 measured levels of 4d and 5d metals on a site (21 in Si or Ge), this method was 0.17 eV off on average, or 13% of the gap (32% at worst), and mostly too high, where guessing mid-gap is 25% off. Any that it didn't find in the gap (6) count as at its edge. That passed our mark. It gave no value for 2 more. The tests of the method as it's run here weren't blind: the calculation, and our rules for which values count, were refined after results on those cases had been seen, though nothing was fitted to them."}, "values": {"host_band_gap_eV": 13.34, "stable_charges": [2, 1, 0, -1, -2, -3], "further_charges_may_be_stable": true, "transition_levels": [{"charges": "+2/+1", "above_valence_band_eV": 9.8, "below_conduction_band_eV": 3.55}, {"charges": "+1/0", "above_valence_band_eV": 11.25, "below_conduction_band_eV": 2.1}, {"charges": "0/-1", "above_valence_band_eV": 11.47, "below_conduction_band_eV": 1.87}, {"charges": "-1/-2", "above_valence_band_eV": 12.12, "below_conduction_band_eV": 1.22}, {"charges": "-2/-3", "above_valence_band_eV": 12.64, "below_conduction_band_eV": 0.71}], "capture_of_a_carrier": {"charge_before": 1, "captures": "hole", "zero_phonon_line_eV": 9.8, "relaxation_energy_eV": 1.67, "mean_phonon_energy_meV": 57, "huang_rhys_factor": 29.4, "classical_barrier_to_nonradiative_capture_eV": 9.87, "emission_peak_if_radiative_eV": 8.12, "emission_width_at_300_K_eV": 0.81}}}}, "formation_energy_from_the_elements_in_mid_gap": {"about": "The guest comes from its element at 0 K, and any atom that it replaces returns to its own, so no compound limits their chemical potentials. The Fermi level is in the middle of HSE06's gap, and each method has its own lowest charge there. The elements have r²SCAN's structures and magnetic orders in each method, but for weak moments and moves worth under 0.05 eV, and any change that r²SCAN found in a larger supercell is added in each. Unless it's noted otherwise, the r²SCAN and rev-vdW-DF2 values are VASP's, shifted by our DFT code's difference from it on single points in r²SCAN. The HSE06 value comes from the same code and supercells as its levels, with no dispersion forces. The rev-vdW-DF2 value comes from single points in VASP on r²SCAN's structures and spins, at each charge within 0.5 eV of the lowest in r²SCAN. HSE06's and rev-vdW-DF2's formation energies haven't been checked against measurements. HSE06's value rests on elemental Hf, and a hybrid is poorly suited to a metal with partly filled d bands.", "r²SCAN": {"program": "VASP, shifted towards our DFT code", "charge": 2, "energy_eV": -0.24}, "HSE06": {"program": "our DFT code", "charge": 2, "energy_eV": -0.44, "by_charge_with_fermi_level_at_valence_band_top_eV": {"+2": -9.88, "+1": -2.9, "0": 5.46, "−1": 13.82, "−2": 22.96}}, "rev-vdW-DF2": {"program": "VASP, shifted towards our DFT code", "charge": 2, "energy_eV": 0.17}, "agreement": {"on_the_sign": "they disagree", "spread_eV": 0.61, "spread_as_percent_of_the_mean_size": 215}}, "explaining_quantities": {"about": "These are for the first supercell, and the charges that came out stable, except those whose energy is only an estimate. Each functional relaxes from the last one's structure, and stops once it's predicted to gain under 8 meV more (16 in r²SCAN, after its first step), so distances may be a few hundredths of an Å off its own minimum, or still the last one's. One k-point can split bonds that should be equal, by as much as 6% for a soft centre in a narrow gap, and so a splitting of that size doesn't show a real distortion. A guest's move off its site may be false too. Orbitals are Kohn–Sham ones at the supercell's one k-point, which misses the band edges, and count from that functional's own valence-band top with no correction for the cell's charge, so they aren't transition levels. The nearest atoms needn't all be bonded.", "host_band_edges_on_r²SCAN's_structure_with_the_mean_potentials_aligned": {"r²SCAN": {"valence_band_top_eV": 0.0, "conduction_band_bottom_eV": 8.04}, "HSE06": {"valence_band_top_eV": -1.04, "conduction_band_bottom_eV": 8.41}}, "host_static_permittivity_in_r²SCAN_principal_values": [7.2, 7.2, 7.2], "r²SCAN": {"moments_and_shares": "within VASP's atomic spheres", "nearest_atoms_of_the_replaced_atom_Å": {"F": [2.35, 2.35, 2.35, 2.35, 2.35, 2.35, 2.35, 2.35]}, "by_charge": {"+2": {"nearest_atoms_Å": {"F": [2.12, 2.12, 2.12, 2.12, 2.12, 2.12, 2.12, 2.12]}, "guest_off_its_site_Å": 0.0, "largest_move_of_a_host_atom_Å": 0.24, "the_cell's_moment_μB": 0, "highest_filled_orbital": {"eV": -0.18, "percent_on_the_guest": 0}, "lowest_empty_orbital": {"eV": 6.76, "percent_on_the_guest": 88}}, "+1": {"nearest_atoms_Å": {"F": [2.22, 2.22, 2.22, 2.22, 2.22, 2.22, 2.22, 2.22]}, "guest_off_its_site_Å": 0.0, "largest_move_of_a_host_atom_Å": 0.14, "the_cell's_moment_μB": 1, "moment_on_the_guest_μB": 0.74, "highest_filled_orbital": {"eV": 6.81, "percent_on_the_guest": 88}, "lowest_empty_orbital": {"eV": 7.39, "percent_on_the_guest": 88}}, "0": {"nearest_atoms_Å": {"F": [2.33, 2.33, 2.33, 2.33, 2.33, 2.33, 2.33, 2.33]}, "guest_off_its_site_Å": 0.0, "largest_move_of_a_host_atom_Å": 0.04, "the_cell's_moment_μB": 2, "moment_on_the_guest_μB": 1.32, "highest_filled_orbital": {"eV": 7.37, "percent_on_the_guest": 87}, "lowest_empty_orbital": {"eV": 8.37, "percent_on_the_guest": 18}}, "-1": {"nearest_atoms_Å": {"F": [2.13, 2.28, 2.29, 2.29, 2.29, 2.3, 2.39, 3.06]}, "guest_off_its_site_Å": 0.44, "largest_move_of_a_host_atom_Å": 1.98, "the_cell's_moment_μB": 1, "moment_on_the_guest_μB": 0.6, "highest_filled_orbital": {"eV": 6.69, "percent_on_the_guest": 80}, "lowest_empty_orbital": {"eV": 8.27, "percent_on_the_guest": 58}}, "-2": {"nearest_atoms_Å": {"F": [2.26, 2.28, 2.29, 2.37, 2.38, 2.4, 2.95], "Ca": [3.37]}, "guest_off_its_site_Å": 0.43, "largest_move_of_a_host_atom_Å": 2.11, "the_cell's_moment_μB": 2, "moment_on_the_guest_μB": 0.91, "highest_filled_orbital": {"eV": 6.8, "percent_on_the_guest": 76}, "lowest_empty_orbital": {"eV": 8.35, "percent_on_the_guest": 48}}}}, "HSE06": {"moments_and_shares": "Hirshfeld's and Voronoi's, in our DFT code", "nearest_atoms_of_the_replaced_atom_Å": {"F": [2.35, 2.35, 2.35, 2.35, 2.35, 2.35, 2.35, 2.35]}, "by_charge": {"+2": {"nearest_atoms_Å": {"F": [2.13, 2.13, 2.13, 2.13, 2.13, 2.13, 2.13, 2.13]}, "guest_off_its_site_Å": 0.0, "largest_move_of_a_host_atom_Å": 0.23, "the_cell's_moment_μB": 0, "highest_filled_orbital": {"eV": -0.18, "percent_on_the_guest": 0}, "lowest_empty_orbital": {"eV": 8.39, "percent_on_the_guest": 66}}, "+1": {"nearest_atoms_Å": {"F": [2.23, 2.23, 2.23, 2.23, 2.23, 2.23, 2.23, 2.23]}, "guest_off_its_site_Å": 0.0, "largest_move_of_a_host_atom_Å": 0.13, "the_cell's_moment_μB": 1, "moment_on_the_guest_μB": 0.77, "highest_filled_orbital": {"eV": 7.31, "percent_on_the_guest": 68}, "lowest_empty_orbital": {"eV": 9.19, "percent_on_the_guest": 63}}, "0": {"nearest_atoms_Å": {"F": [2.34, 2.34, 2.34, 2.34, 2.34, 2.34, 2.34, 2.34]}, "guest_off_its_site_Å": 0.0, "largest_move_of_a_host_atom_Å": 0.02, "the_cell's_moment_μB": 2, "moment_on_the_guest_μB": 1.48, "highest_filled_orbital": {"eV": 8.02, "percent_on_the_guest": 66}, "lowest_empty_orbital": {"eV": 9.79, "percent_on_the_guest": 5}}, "-1": {"nearest_atoms_Å": {"F": [2.13, 2.3, 2.31, 2.31, 2.31, 2.32, 2.41, 3.07]}, "guest_off_its_site_Å": 0.44, "largest_move_of_a_host_atom_Å": 1.99, "the_cell's_moment_μB": 1, "moment_on_the_guest_μB": 0.71, "highest_filled_orbital": {"eV": 7.33, "percent_on_the_guest": 60}, "lowest_empty_orbital": {"eV": 9.65, "percent_on_the_guest": 37}}, "-2": {"nearest_atoms_Å": {"F": [2.28, 2.3, 2.32, 2.39, 2.4, 2.43, 2.98], "Ca": [3.34]}, "guest_off_its_site_Å": 0.45, "largest_move_of_a_host_atom_Å": 2.12, "the_cell's_moment_μB": 2, "moment_on_the_guest_μB": 1.17, "highest_filled_orbital": {"eV": 7.46, "percent_on_the_guest": 53}, "lowest_empty_orbital": {"eV": 9.72, "percent_on_the_guest": 32}}}}, "DD-RSH-CAM": {"moments_and_shares": "Hirshfeld's and Voronoi's, in our DFT code", "nearest_atoms_of_the_replaced_atom_Å": {"F": [2.35, 2.35, 2.35, 2.35, 2.35, 2.35, 2.35, 2.35]}, "by_charge": {"+2": {"nearest_atoms_Å": {"F": [2.11, 2.11, 2.11, 2.11, 2.11, 2.11, 2.11, 2.11]}, "guest_off_its_site_Å": 0.0, "largest_move_of_a_host_atom_Å": 0.25, "the_cell's_moment_μB": 0, "highest_filled_orbital": {"eV": -0.18, "percent_on_the_guest": 0}, "lowest_empty_orbital": {"eV": 12.85, "percent_on_the_guest": 64}}, "+1": {"nearest_atoms_Å": {"F": [2.21, 2.21, 2.21, 2.21, 2.21, 2.21, 2.21, 2.21]}, "guest_off_its_site_Å": 0.0, "largest_move_of_a_host_atom_Å": 0.15, "the_cell's_moment_μB": 1, "moment_on_the_guest_μB": 0.78, "highest_filled_orbital": {"eV": 8.67, "percent_on_the_guest": 70}, "lowest_empty_orbital": {"eV": 13.69, "percent_on_the_guest": 56}}, "0": {"nearest_atoms_Å": {"F": [2.35, 2.35, 2.35, 2.35, 2.35, 2.35, 2.35, 2.35]}, "guest_off_its_site_Å": 0.0, "largest_move_of_a_host_atom_Å": 0.01, "the_cell's_moment_μB": 2, "moment_on_the_guest_μB": 1.53, "highest_filled_orbital": {"eV": 9.37, "percent_on_the_guest": 69}, "lowest_empty_orbital": {"eV": 13.76, "percent_on_the_guest": 4}}, "-1": {"nearest_atoms_Å": {"F": [2.11, 2.29, 2.3, 2.3, 2.31, 2.32, 2.4, 3.09]}, "guest_off_its_site_Å": 0.45, "largest_move_of_a_host_atom_Å": 2.0, "the_cell's_moment_μB": 1, "moment_on_the_guest_μB": 0.77, "highest_filled_orbital": {"eV": 9.03, "percent_on_the_guest": 31}, "lowest_empty_orbital": {"eV": 13.83, "percent_on_the_guest": 32}}, "-2": {"nearest_atoms_Å": {"F": [2.29, 2.31, 2.33, 2.37, 2.38, 2.4, 2.93], "Ca": [3.42]}, "guest_off_its_site_Å": 0.38, "largest_move_of_a_host_atom_Å": 2.13, "the_cell's_moment_μB": 2, "moment_on_the_guest_μB": 1.26, "highest_filled_orbital": {"eV": 9.26, "percent_on_the_guest": 58}, "lowest_empty_orbital": {"eV": 13.91, "percent_on_the_guest": 14}}, "-3": {"nearest_atoms_Å": {"F": [2.32, 2.34, 2.36, 2.36, 2.67, 2.67], "Ca": [3.49, 3.54]}, "guest_off_its_site_Å": 0.33, "largest_move_of_a_host_atom_Å": 1.95, "the_cell's_moment_μB": 3, "moment_on_the_guest_μB": 1.65, "highest_filled_orbital": {"eV": 9.21, "percent_on_the_guest": 54}, "lowest_empty_orbital": {"eV": 13.4, "percent_on_the_guest": 27}}}}}, "structure": {"host": {"relaxed_in": "r²SCAN", "relaxed_by": "our DFT code", "cell": {"a": 5.438}, "sites": [["Ca", "4a", 0, 0, 0], ["F", "8c", 0.25, 0.25, 0.25]], "starting_structure": "a measured one from the Crystallography Open Database"}, "defect_in_r²SCAN": {"supercell_vectors_Å": [[-2.719, 5.438, 8.157], [8.157, 5.438, 2.719], [-8.157, 5.438, -2.719]], "the_16_nearest_atoms_from_the_guest_by_charge_Å": {"+2": [["F", -1.24, -1.22, 1.21], ["F", 1.23, -1.22, -1.21], ["F", 1.23, 1.22, 1.22], ["F", -1.23, 1.22, -1.22], ["F", 1.21, -1.23, 1.23], ["F", -1.21, -1.23, -1.23], ["F", 1.21, 1.23, -1.23], ["F", -1.21, 1.24, 1.22], ["Ca", 2.74, 0.0, 2.77], ["Ca", 2.77, 0.0, -2.74], ["Ca", -2.77, 0.0, 2.74], ["Ca", -2.74, 0.0, -2.77], ["Ca", -2.75, 2.77, 0.01], ["Ca", 0.01, 2.77, 2.75], ["Ca", -0.01, 2.77, -2.75], ["Ca", 2.75, 2.76, -0.01]], "+1": [["F", 1.3, 1.26, 1.28], ["F", 1.3, -1.26, -1.28], ["F", -1.3, 1.26, -1.28], ["F", -1.3, -1.26, 1.28], ["F", 1.3, -1.26, 1.28], ["F", -1.3, -1.26, -1.28], ["F", 1.3, 1.26, -1.29], ["F", -1.3, 1.26, 1.29], ["Ca", 0.01, -2.73, 2.72], ["Ca", -0.01, 2.73, -2.72], ["Ca", -0.01, -2.73, -2.72], ["Ca", 0.01, 2.73, 2.72], ["Ca", -2.73, -2.73, 0.01], ["Ca", 2.73, 2.73, -0.01], ["Ca", -2.73, 2.73, 0.01], ["Ca", 2.73, -2.73, -0.01]], "0": [["F", 1.33, -1.37, -1.33], ["F", 1.33, 1.37, -1.33], ["F", 1.33, 1.37, 1.33], ["F", -1.33, -1.37, 1.33], ["F", -1.33, 1.37, -1.33], ["F", 1.33, -1.37, 1.33], ["F", -1.33, 1.37, 1.33], ["F", -1.33, -1.37, -1.33], ["Ca", -2.69, 0.0, 2.7], ["Ca", -2.7, 0.0, -2.7], ["Ca", 2.7, 0.0, -2.7], ["Ca", 2.7, 0.0, 2.7], ["Ca", -2.71, -2.73, 0.0], ["Ca", -2.71, 2.73, 0.0], ["Ca", 0.01, 2.73, 2.71], ["Ca", 0.01, -2.73, 2.71]], "-1": [["F", 0.06, -2.13, -0.04], ["F", 1.73, -0.95, 1.13], ["F", -1.14, -0.96, -1.73], ["F", -0.95, 1.55, -1.4], ["F", -1.1, 1.68, 1.11], ["F", 1.4, 1.56, 0.95], ["F", 1.56, -0.89, -1.58], ["F", 1.75, 1.81, -1.73], ["Ca", -2.39, -2.36, -0.19], ["Ca", 0.2, -2.37, 2.39], ["Ca", -2.43, 0.25, 2.45], ["Ca", 2.88, -2.39, -0.25], ["Ca", 0.22, -2.41, -2.91], ["Ca", -2.47, 3.0, -0.23], ["Ca", 0.21, 3.0, 2.48], ["Ca", 2.98, 0.32, 2.5]], "-2": [["F", 1.08, -1.68, 1.06], ["F", 1.07, 1.07, -1.71], ["F", -1.7, 1.09, 1.07], ["F", -1.51, -1.52, 1.02], ["F", -1.52, 1.02, -1.52], ["F", 1.04, -1.53, -1.52], ["F", -1.68, -1.73, -1.71], ["Ca", -0.05, 2.37, 2.4], ["Ca", 2.4, -0.07, 2.38], ["Ca", 2.4, 2.39, -0.07], ["Ca", -0.23, -2.93, 2.45], ["Ca", -2.91, -0.22, 2.48], ["Ca", -0.25, 2.46, -2.95], ["Ca", 2.48, -0.24, -2.94], ["Ca", 2.51, -2.94, -0.23], ["Ca", -2.97, 2.49, -0.23]]}}}, "notes": {"on all the methods": ["Charges from +2 to −3 were calculated, in a supercell of 60 atoms whose images lie 10.2 Å apart. There, at one mean-value k-point, away from Γ, VASP relaxed 95 defect structures with PBEsol, and then, with r²SCAN, the best at each charge that the defect held. A relaxation stops, often at its first step in the second functional, once it is predicted to gain under 4 meV more in the first or 8 meV in the second (16 after its first step), and that gain is counted. One that runs out of steps may have up to 50 meV left. The size correction (after Kumagai and Oba) uses a static permittivity of 7.2. Of the structures in PBEsol, 48 began from random distortions, at charges of +2, +1, 0, −1, −2 and −3, and one of these came to no usable end. Where PBEsol left other forms near the best there, the lowest few were relaxed in r²SCAN too. Last, eight in PBEsol began from the best structure of a nearby charge. That stage, with its finds carried to nearby charges, lowered the first supercell's own state by 0.07 eV at −1.", "Only the nearest neighbours are listed, so longer bonds may be left out.", "Every value leaves out spin–orbit coupling, which in r²SCAN hardly changes the host's gap. It is strong in the 5d shell of Hf, so any level or spin that involves that shell is less sure.", "The host was relaxed with its symmetry kept. On a coarser k-mesh that both codes took, VASP's gap with the supercell's PAW files differs from our DFT code's in HSE06 by −0.006 eV (−0.1%), and in DD-RSH-CAM by −0.030 eV (−0.2%).", "DD-RSH-CAM's share of exact exchange comes from the electronic permittivity in r²SCAN, and wasn't made self-consistent. Fitted to the screening in the random-phase approximation on r²SCAN's bands, its inverse range is 1.51 Å⁻¹.", "The search can still miss a lower structure. In 91 settled defects of a random sample, twelve further random starting structures at each charge that they held lowered the least energy at some Fermi level by over 0.1 eV in 11, in r²SCAN's first supercell. The median of those falls was 0.4 eV (17% of the gap), and the largest 1.9 eV. Counting unstable charges too, 27 of 424 states fell by over 0.1 eV. This record's values include no such further random structures.", "At a charge of −1, the stage with random starts replaced the search's earlier state, for a gain of under 0.5 eV. That earlier state didn't go on to any larger supercell or hybrid, where it could be the lower. ", "To scale any error here, 0.1 eV is 1.1% of this crystal's gap in HSE06. The tests and other runs of ours that the methods' notes cite mostly used earlier builds of the programs."], "on r²SCAN": ["Aligned by the mean electrostatic potential, HSE06's valence-band top lies 1.04 eV below r²SCAN's, and its conduction-band bottom 0.37 eV above r²SCAN's, whose gap is 8.04 eV with the supercell's settings. Unless it is said below, a deep level stays put while those edges move, so its depth changes by that edge's shift.", "With r²SCAN, VASP also relaxed the states that are stable or nearly so in a larger supercell, of 117 atoms whose images lie 12.8 Å apart, and corrected them likewise. That changed their energies by +0.11 eV at +2, +0.01 eV at +1, 0.00 eV at 0, +0.02 eV at −1, +0.12 eV at −2 and +0.27 eV at −3. The results include those changes, while the structures and the relaxation that follows a capture are the first cell's. Any other charge takes the change of the nearest one that was repeated. Counting from the valence-band top, the first cell alone gave (+2/+1) at 7.08 eV; (+1/0) at 8.19 eV; (0/−1) at 8.28 eV; (−1/−2) at 8.97 eV. A still larger cell might move (+2/+1) and the formation energy by up to as much again, either way.", "At a charge of +2, it has 8 F at 2.12 Å, where Ca had 8 F at 2.35 Å. At a charge of +1, with one unpaired electron and 93% of the atoms' spin on one Hf, it has 8 F at 2.22 Å, where Ca had 8 F at 2.35 Å. At a charge of 0, with two unpaired electrons and 90% of the atoms' spin on one Hf, it has 8 F at 2.33 Å, where Ca had 8 F at 2.35 Å. At a charge of −1, with one unpaired electron and 85% of the atoms' spin on one Hf, it has 7 F at 2.13 to 2.39 Å, where Ca had 8 F at 2.35 Å (of which 1 F is now 3.06 Å away), and lies 0.4 Å off the site, and one F atom has moved 2.0 Å off its site. At a charge of −2, with two unpaired electrons and 77% of the atoms' spin on one Hf, it has 6 F at 2.26 to 2.40 Å, where Ca had 8 F at 2.35 Å (of which 2 F are now 2.95 to 4.03 Å away), and lies 0.4 Å off the site, and one F atom has moved 2.1 Å away from the defect's site.", "At a charge of +1 the defect can capture a hole from the valence-band top, which frees 6.98 eV. The atoms then move, by 1.8 amu^½ Å in mass-weighted distance, and give 1.64 eV to phonons, so the emission peaks at 5.34 eV. Of that relaxation, 0.73 eV is the correction for the cell's size, mostly for the ions' polarisation beyond it. The motion and its forces are only those within the cell. By the forces that set off that motion, the phonons' mean energy is 55 meV, and so the Huang–Rhys factor is 30. That makes the band 0.71 eV wide at half its height in the cold, and 0.80 eV at 300 K. The two states' parabolas cross 4.3 eV up, which is the classical barrier to capture without light. Any error in HSE06's gap passes into these energies. Stiff modes rule the phonons' mean energy, so the Huang–Rhys factor is a lower bound. This isn't the light of a transition within Hf's own d or f shells, which wasn't calculated. The hole is taken from its band's edge, though by this method it first traps itself in this crystal, by 1.76 eV, which would lower the zero-phonon line by as much. In our tests of an earlier version of this method in GaN, emission peaks were 0.15 to 0.9 eV too low, or 4 to 26% of its gap.", "Where Hf has a partly filled d or f shell, its levels are less sure, since r²SCAN misplaces such a shell. The search stops at a charge of −3, though the defect may have room for more electrons. So a level may be missing, and the formation energy too high where the Fermi level is high. Runs beyond it were made, but some didn't settle or moved atoms too far out for this cell.", "F₂ is taken as no richer than at 1000 K and 1 bar, and all else is at 0 K. With the Fermi level less than 6.02 eV above the valence-band top its energy is below zero, so it would form until it had pushed the Fermi level back.", "The size correction reaches 1.9 eV in the first supercell, so the energy at a charge of −3 is less sure. The charge 0 is stable by only 0.06 eV, which is within this method's error, so it may not be stable at all. HSE06 often makes so wide a gap too narrow, by a few tenths of an eV or, in the widest, by over 2 eV, so levels may lie further from one edge or both than is given, and one just inside the true gap may be missed. The edges' error also passes into the formation energies of charged states, and of those with a shallow or localised carrier.", "The chemical potentials rest on energies at 0 K in r²SCAN, by our DFT code, of the elements, the host and any competing phases, each relaxed within its symmetry and searched for lower magnetic states in small cells. Those phases were picked from lists of known and predicted crystals by earlier calculations and learned potentials' estimates, so one may have been missed. Unmeasured cells that seem to be only the host with a little of the guest weren't counted.", "The potentials depend on a compound of which our lists have no measured structure. If it isn't really so stable, the defect would usually cost less."], "on HSE06": ["Our DFT code then relaxed the perfect cell and eight of the defect's structures in HSE06, on the same lattice. The perfect cell's atoms hardly moved. The valence-band top is the perfect cell's highest level, moved by HSE06's step from its k-point to the true top, and the gap of 9.4 eV is HSE06's by our DFT code.", "At each structure's end our DFT code searched for a lower electronic state, with the net spin free. The atoms were held in that search, so it can miss a state that is lower only once they have moved. For the states that count it found none more than 0.03 eV lower.", "With r²SCAN, VASP also relaxed the states that are stable or nearly so in a larger supercell, of 117 atoms whose images lie 12.8 Å apart, and corrected them likewise. That changed their energies by +0.11 eV at +2, +0.01 eV at +1, 0.00 eV at 0, +0.02 eV at −1, +0.12 eV at −2 and +0.27 eV at −3. HSE06 wasn't run in that cell, and its energies at those charges are given the same changes. A still larger cell might move a level by up to as much again, either way. Any other charge takes the change of the nearest one that was repeated.", "As the Fermi level rises through the gap, the defect's charge goes from +2 to +1, then 0, then −1, then −2. (+2/+1) lies 6.99 eV above the valence-band top and 2.46 eV below the conduction-band bottom. (+1/0) lies 8.35 eV above the valence-band top and 1.09 eV below the conduction-band bottom. (0/−1) lies 8.36 eV above the valence-band top and 1.08 eV below the conduction-band bottom. (−1/−2) lies 9.14 eV above the valence-band top and 0.31 eV below the conduction-band bottom.", "Counting from the valence-band top, the study from r²SCAN's energies, in the same gap, has (+2/+1) at 6.98 eV; (+1/0) at 8.18 eV; (0/−1) at 8.30 eV; (−1/−2) at 9.06 eV.", "At a charge of +2, it has 8 F at 2.13 Å, where Ca had 8 F at 2.35 Å. At a charge of +1, with one unpaired electron and 78% of the atoms' spin on one Hf, it has 8 F at 2.23 Å, where Ca had 8 F at 2.35 Å. At a charge of 0, with two unpaired electrons and 74% of the atoms' spin on one Hf, it has 8 F at 2.34 Å, where Ca had 8 F at 2.35 Å. At a charge of −1, with one unpaired electron and 70% of the atoms' spin on one Hf, it has 7 F at 2.13 to 2.41 Å, where Ca had 8 F at 2.35 Å (of which 1 F is now 3.07 Å away), and lies 0.4 Å off the site, and one F atom has moved 2.0 Å off its site. At a charge of −2, with two unpaired electrons and 58% of the atoms' spin on one Hf, it has 6 F at 2.28 to 2.43 Å, where Ca had 8 F at 2.35 Å (of which 2 F are now 2.98 to 4.02 Å away), and lies 0.5 Å off the site, and one F atom has moved 2.1 Å away from the defect's site.", "The defect's own relaxation in HSE06 gained 0.01 eV at +2, 0.01 eV at +1, 0.01 eV at 0, 0.02 eV at −1, 0.02 eV at −2 and 0.02 eV at −3.", "At a charge of +1 the defect can capture a hole from the valence-band top, which frees 6.99 eV. The atoms then move, by 1.7 amu^½ Å in mass-weighted distance, and give 1.65 eV to phonons, so the emission peaks at 5.34 eV. Of that relaxation, 0.71 eV is the correction for the cell's size, mostly for the ions' polarisation beyond it. The motion and its forces are only those within the cell. By the forces that set off that motion, the phonons' mean energy is 56 meV, and so the Huang–Rhys factor is 30. That makes the band 0.71 eV wide at half its height in the cold, and 0.80 eV at 300 K. The two states' parabolas cross 4.3 eV up, which is the classical barrier to capture without light. Any error in HSE06's gap passes into these energies. Stiff modes rule the phonons' mean energy, so the Huang–Rhys factor is a lower bound. This isn't the light of a transition within Hf's own d or f shells, which wasn't calculated. This hybrid's light, as it's calculated here, wasn't checked against measurement.", "Where Hf has a partly filled d or f shell, its levels are less sure, since its starting structures and spins come from semilocal functionals, and a hybrid too can misplace such a shell. The search stops at a charge of −3, though the defect may have room for more electrons. So a level may be missing where the Fermi level is high. Runs beyond it were made, but some didn't settle or moved atoms too far out for this cell.", "The charge 0 is stable by only 0.01 eV, which is within this method's error, so it may not be stable at all. HSE06 often makes so wide a gap too narrow, by a few tenths of an eV or, in the widest, by over 2 eV, so levels may lie further from one edge or both than is given, and one just inside the true gap may be missed."], "on DD-RSH-CAM": ["Our DFT code then relaxed the perfect cell and eight of the defect's structures in DD-RSH-CAM, on the same lattice. The perfect cell's atoms hardly moved. The valence-band top is the perfect cell's highest level, moved by DD-RSH-CAM's step from its k-point to the true top, and the gap of 13.3 eV is DD-RSH-CAM's by our DFT code. DD-RSH-CAM's share of exact exchange falls from 100% at short range to 46% at long range, which is the inverse of the crystal's electronic permittivity, and is half way between at 0.3 Å.", "At each structure's end our DFT code searched for a lower electronic state, with the net spin free. The atoms were held in that search, so it can miss a state that is lower only once they have moved. For the states that count it found none more than 0.03 eV lower.", "With r²SCAN, VASP also relaxed the states that are stable or nearly so in a larger supercell, of 117 atoms whose images lie 12.8 Å apart, and corrected them likewise. That changed their energies by +0.11 eV at +2, +0.01 eV at +1, 0.00 eV at 0, +0.02 eV at −1, +0.12 eV at −2 and +0.27 eV at −3. DD-RSH-CAM wasn't run in that cell, and its energies at those charges are given the same changes. A still larger cell might move a level by up to as much again, either way. Any other charge takes the change of the nearest one that was repeated.", "As the Fermi level rises through the gap, the defect's charge goes from +2 to +1, then 0, then −1, then −2, then −3. (+2/+1) lies 9.80 eV above the valence-band top and 3.55 eV below the conduction-band bottom. (+1/0) lies 11.25 eV above the valence-band top and 2.10 eV below the conduction-band bottom. (0/−1) lies 11.47 eV above the valence-band top and 1.87 eV below the conduction-band bottom. (−1/−2) lies 12.12 eV above the valence-band top and 1.22 eV below the conduction-band bottom. (−2/−3) lies 12.64 eV above the valence-band top and 0.71 eV below the conduction-band bottom.", "Counting from the valence-band top, the study from r²SCAN's energies, in HSE06's gap of 9.4 eV, has (+2/+1) at 6.98 eV; (+1/0) at 8.18 eV; (0/−1) at 8.30 eV; (−1/−2) at 9.06 eV. That puts (+2/+1) 2.47 eV, (+1/0) 1.26 eV, (0/−1) 1.15 eV and (−1/−2) 0.38 eV below HSE06's conduction-band bottom.", "At a charge of +2, it has 8 F at 2.11 Å, where Ca had 8 F at 2.35 Å. At a charge of +1, with one unpaired electron and 78% of the atoms' spin on one Hf, it has 8 F at 2.21 Å, where Ca had 8 F at 2.35 Å. At a charge of 0, with two unpaired electrons and 77% of the atoms' spin on one Hf, it has 8 F at 2.35 Å, where Ca had 8 F at 2.35 Å. At a charge of −1, with one unpaired electron and 75% of the atoms' spin on one Hf, it has 7 F at 2.11 to 2.40 Å, where Ca had 8 F at 2.35 Å (of which 1 F is now 3.09 Å away), and lies 0.5 Å off the site, and one F atom has moved 2.0 Å off its site. At a charge of −2, with two unpaired electrons and 62% of the atoms' spin on one Hf, it has 6 F at 2.29 to 2.40 Å, where Ca had 8 F at 2.35 Å (of which 2 F are now 2.93 to 4.10 Å away), and lies 0.4 Å off the site, and one F atom has moved 2.1 Å away from the defect's site.", "The defect's own relaxation in DD-RSH-CAM gained 0.01 eV at +2, 0.00 eV at +1, 0.02 eV at 0, 0.03 eV at −1, 0.04 eV at −2 and 0.05 eV at −3.", "At a charge of +1 the defect can capture a hole from the valence-band top, which frees 9.80 eV. The atoms then move, by 1.7 amu^½ Å in mass-weighted distance, and give 1.67 eV to phonons, so the emission peaks at 8.12 eV. Of that relaxation, 0.71 eV is the correction for the cell's size, mostly for the ions' polarisation beyond it. The motion and its forces are only those within the cell. By the forces that set off that motion, the phonons' mean energy is 57 meV, and so the Huang–Rhys factor is 29. That makes the band 0.73 eV wide at half its height in the cold, and 0.81 eV at 300 K. The two states' parabolas cross 9.9 eV up, which is the classical barrier to capture without light. Any error in DD-RSH-CAM's gap passes into these energies. Stiff modes rule the phonons' mean energy, so the Huang–Rhys factor is a lower bound. This isn't the light of a transition within Hf's own d or f shells, which wasn't calculated. This hybrid's light, as it's calculated here, wasn't checked against measurement.", "Where Hf has a partly filled d or f shell, its levels are less sure, since its starting structures and spins come from semilocal functionals, and a hybrid too can misplace such a shell. The search stops at a charge of −3, though the defect may have room for more electrons. So a level may be missing where the Fermi level is high. Runs beyond it were made, but some didn't settle or moved atoms too far out for this cell.", "The charge 0 is stable by only 0.11 eV, which is within this method's error, so it may not be stable at all. In our tests on seven alkali halides, DD-RSH-CAM's gap was within 0.45 eV of the measured one in five, and 0.8 and 1.3 eV too wide in the two fluorides. So this gap may be too wide, and levels may lie nearer one edge or both than is given."]}, "run_times": ["HSE06 single point, with a search for lower states, in our DFT code, 2 runs (60 atoms): 190 to 194 s each on 8 vCPUs (AMD EPYC, Intel Xeon).", "HSE06 relaxation, with a search for lower states, in our DFT code, 9 runs (60 atoms): 82 to 1,718 s each on 8 vCPUs (AMD EPYC, Intel Xeon).", "HSE06 band edges of the host in our DFT code (3 atoms): 7 s on 16 vCPUs (AMD EPYC).", "DD-RSH-CAM single point, with a search for lower states, in our DFT code, 2 runs (60 atoms): 213 to 270 s each on 8 vCPUs (AMD EPYC, Intel Xeon).", "DD-RSH-CAM relaxation, with a search for lower states, in our DFT code, 9 runs (60 atoms): 139 to 5,491 s each on 8 vCPUs (AMD EPYC, Intel Xeon).", "DD-RSH-CAM band edges of the host in our DFT code (3 atoms): 8 s on 16 vCPUs (AMD EPYC).", "HSE06 single point of a reference in our DFT code, 2 runs (1 to 2 atoms): 13 to 61 s each on 8 vCPUs (AMD EPYC).", "r²SCAN single point, with a search for lower states, in our DFT code, 6 runs (60 atoms): 30 to 232 s each on 8 vCPUs (AMD EPYC, Intel Xeon).", "r²SCAN single point of a reference in our DFT code, 2 runs (1 to 2 atoms): 3 to 6 s each on 8 vCPUs (AMD EPYC).", "G₀W₀ of the host in our DFT code (3 atoms): 6 s on 16 vCPUs (AMD EPYC).", "G₀W₀ of a doped supercell in our DFT code (60 atoms): 54 s on 16 vCPUs (Intel Xeon)."]}